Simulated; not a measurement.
{"formula": "Sr6N3BrF2", "space_group": "P-3m1", "property": "Bader charges", "method": {"name": "r²SCAN, with Bader's analysis of the density", "program": "our DFT code", "known_error": "In our tests on over 100 crystals, our DFT code's and VASP's mean charges of an element differed by 0.01 e in the median, and by about 0.3 e at most, in perchlorates, where our DFT code's match a calculation with all the electrons."}, "notes": ["A Bader charge is not an oxidation state: in a salt it's usually smaller, and in an alloy it also counts how the atoms share the space.", "Our own script averages the atoms' charges, and gives any maximum of the density on a bond between two like atoms of a non-metal or metalloid to those atoms.", "The remaining notes are on the crystal's structure and ground state.", "The gap in r²SCAN is typically 20 to 30% too narrow, by our tests."], "values": {"mean_charges_e": {"Sr": 1.44, "N": -2.0, "Br": -0.84, "F": -0.91}, "mean_basin_volumes_Å3": {"Sr": 18.8, "N": 21.8, "Br": 35.0, "F": 17.2}}, "structure": {"cell": {"a": 3.828, "c": 19.527}, "sites": [["Sr", "2c", 0, 0, 0.2402], ["Sr", "2d", "1/3", "2/3", 0.0693], ["Sr", "2d", "1/3", "2/3", 0.6212], ["N", "1a", 0, 0, 0], ["N", "2d", "1/3", "2/3", 0.3095], ["Br", "1b", 0, 0, 0.5], ["F", "2d", "1/3", "2/3", 0.8452]], "relaxed_in": "r²SCAN", "starting_structure": "a calculated one, made by putting other elements into a structure from the Materials Project or the Crystallography Open Database and relaxing it with the learned potential PET-OMat"}, "ground_state": {"method": "r²SCAN", "program": "our DFT code", "energy_above_hull_meV_per_atom": 6, "magnetic_order": "none"}, "run_times": {"this_property": ["Our DFT code, r²SCAN single point with Bader charges (12 atoms, 200 k-points): 16 s on 4 vCPUs (Intel Xeon)."]}}